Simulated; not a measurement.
{"formula": "ReNClF5", "space_group": "P2_1/m", "property": "band gap", "method": {"name": "HSE06, without phonons or spin–orbit coupling, but for the values that name the coupling", "program": "dft", "known_error": ""}, "notes": ["HSE06's band edges were sought on its k-mesh, at points where the ground state's bands lie at or near their edges, and where its own levels pointed to a narrower gap. So a place that symmetry doesn't fix is usually taken from those bands, and is only rough.", "The change that spin–orbit coupling makes to the gap is from HSE06 made self-consistent with it.", "Coordinates of k are in the reciprocal axes of the conventional cell."], "structure": {"cell": {"a": 4.702, "b": 8.217, "c": 6.345, "beta": 92}, "sites": [["Re", "2e", 0.0199, 0.25, 0.3117], ["N", "2e", 0.2291, 0.25, 0.5408], ["Cl", "2e", 0.4116, 0.25, 0.7526], ["F", "2e", 0.7815, 0.25, 0.0614], ["F", "4f", 0.2336, 0.5935, 0.5954], ["F", "4f", 0.2187, 0.0892, 0.1765]], "relaxed_in": "r²SCAN+rVV10", "starting_structure": "a calculated one from the Materials Project"}, "values": {"band_gap_eV": 3.15, "gap_type": "indirect, but nearly direct", "valence_top_at": "near k = (0.38, 0, −0.21)", "conduction_bottom_at": "zone-boundary point k = (0.5, 0, −0.5)", "least_direct_gap_eV": 3.16, "least_direct_gap_at": "near k = (0.41, 0, −0.23)", "band_gap_with_spin_orbit_eV": 3.1, "gap_type_with_spin_orbit": "direct, or nearly so", "least_direct_gap_with_spin_orbit_eV": 3.1}, "ground_state": {"method": "r²SCAN+rVV10", "program": "dft", "energy_above_hull_meV_per_atom": 110, "band_gap_eV": 2.08, "band_gap_with_spin_orbit_eV": 2.05, "magnetic_order": "none"}, "run_times": {"this_property": ["HSE06 single point with band energies, 2 runs (16 atoms): 13 s (20 k-points, bands at 3 k-points) and 15 s (40 k-points, bands at 8 k-points) on 16 vCPUs (AMD EPYC).", "HSE06+SOC single point with band energies (16 atoms, 20 k-points, bands at 3 k-points): 85 s on 16 vCPUs (AMD EPYC).", "Together these used 30 vCPU-minutes."]}}